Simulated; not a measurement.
{"formula": "KH", "space_group": "Fm-3m", "property": "point defect", "of": {"defect": "interstitial K"}, "method": {"name": "DD-RSH-CAM supercell at one k-point, with the atoms held where r²SCAN left them after a search in PBEsol, and corrected for its size", "program": "VASP 6.6.1, with our DFT code for the band gap and the permittivities, and pydefect 0.10.1 for the correction", "known_error": "This sort of defect wasn't checked systematically, but donors' levels deeper than 0.1 eV were 0.4 eV from measured ones on average, and anion vacancies' 0.2 eV."}, "notes": ["Charges from +1 to −1 were calculated, in a supercell of 54 atoms whose images lie 12.0 Å apart. There, at one mean-value k-point, away from Γ, VASP relaxed four defect structures with PBEsol, and then, with r²SCAN, the best at each charge that the defect held. A relaxation stops, often at its first step in the second functional, once it is predicted to gain under 4 meV more in the first or 8 meV in the second, and that gain is counted. One that runs out of steps may have up to 50 meV left. The size correction (after Kumagai and Oba) uses a static permittivity of 7.1.", "Only the nearest neighbours are listed, so longer bonds may be left out.", "A shallow level's depth isn't the hybrid's own, since the model takes its mass and permittivity from the study in r²SCAN.", "The remaining notes are on the crystal's structure and ground state.", "The gap in r²SCAN is typically 20 to 30% too narrow, by our tests."], "caution": "Some of these results are doubtful; see the notes after them.", "values": {"host_band_gap_eV": 6.46, "stable_charges": [1, 0], "transition_levels": [{"charges": "+1/0", "above_valence_band_eV": 6.32, "below_conduction_band_eV": 0.14, "kind": "shallow donor"}]}, "structure": {"cell": {"a": 5.658}, "sites": [["K", "4a", 0, 0, 0], ["H", "4b", 0.5, 0.5, 0.5]], "relaxed_in": "r²SCAN", "starting_structure": "a measured one from the Crystallography Open Database"}, "ground_state": {"method": "r²SCAN", "program": "our DFT code", "energy_above_hull_meV_per_atom": 0, "magnetic_order": "none"}, "repeats": [{"of": "the study of a defect in DD-RSH-CAM", "report": ["Our DFT code repeated one DD-RSH-CAM run for each charge that counts, on the structure that was picked from VASP's runs, with its own PAW files. Counting from the valence-band top, it has (+1/0) shallow, about 0.14 eV from the conduction-band bottom by a hydrogen-like model (shallow, about 0.14 eV from the conduction-band bottom by a hydrogen-like model). VASP's values are in brackets. Any hydrogen-like estimate comes from our DFT code's own mass. The gap, the step from the supercell's k-point to the true valence-band top and the permittivity weren't repeated. Our DFT code's orbitals weren't examined, so VASP's runs decide which states count. A shallow level is a hydrogen-like estimate, and the search for a deeper state wasn't repeated.", "VASP finds no acceptor level, and the states that our DFT code repeated give none.", "The repeat doesn't remove any doubt that the notes give."], "run_times": {"this_calculation": ["Our DFT code, DD-RSH-CAM single point, 2 runs (1 k-point): 91 s (54 atoms) and 2.0 min (55 atoms, charged cell) on 16 vCPUs (AMD EPYC).", "pydefect, finite-size charge corrections: 2 s on 4 vCPUs (Intel Xeon).", "Our DFT code, r²SCAN single point with band energies (2 atoms, 7×7×7 k-mesh, bands at 26 k-points): 3 s on 4 vCPUs (Intel Xeon).", "Together these used 57 vCPU-minutes."]}}], "notes_on_the_results": {"notes": ["VASP then ran DD-RSH-CAM on two of the defect's structures and on the perfect cell, with the atoms held. Those are the states that were stable in r²SCAN or might become so, and the hybrid hasn't tested any other charge. The valence-band top is the perfect cell's highest level, moved by r²SCAN's step from its k-point to the true top, and the gap of 6.5 eV is DD-RSH-CAM's by our DFT code. DD-RSH-CAM's share of exact exchange falls from 100% at short range to 39% at long range, which is the inverse of the crystal's electronic permittivity, and is half way between at 0.4 Å.", "As the Fermi level rises through the gap, the defect's charge goes from +1 to 0. (+1/0) is shallow: no deeper state of its electron was found, and a hydrogen-like model with a calculated band mass of 0.52 free-electron masses binds it by roughly 0.14 eV. No negative state was found to be stable in the gap.", "Counting from the valence-band top, the study from r²SCAN's energies, in HSE06's gap of 4.5 eV, has (+1/0) shallow, about 0.14 eV from the conduction-band bottom by a hydrogen-like model.", "At a charge of +1, it has 4 H at 2.48 Å and 4 K at 3.00 Å.", "In DD-RSH-CAM some of the charge is in a band at a charge of 0, so that state is left out.", "These further numbers aren't settled. A state at a charge of 0 isn't counted, since some of the charge is in a band. If it is counted, then by DD-RSH-CAM's own states, at +1 and 0, (+1/0) lies 0.76 eV below the conduction-band bottom. The energy of so spread an electron depends on the cell. At its one k-point, the perfect crystal's lowest empty level lies 0.22 eV above the conduction-band bottom, and the electron gains up to 0.64 eV by exchange with itself.", "The remaining notes are on the crystal's structure and ground state.", "Learned potentials relaxed some other structures of this formula and put them higher, and DFT didn't calculate them, so one may still be lower."]}, "run_times": {"this_property": ["Our DFT code, r²SCAN DFPT permittivity and Born charges with their ground state (2 atoms, 6×6×6 k-mesh, further k-points of its own for the field's response): 8 s on 4 vCPUs (AMD EPYC).", "Our DFT code, RPA@r²SCAN dielectric matrix at one q-point with its ground state (2 atoms, 2×2×2 k-mesh, 406 empty bands, 150 eV screening cutoff): 3 s on 4 vCPUs (AMD EPYC).", "Our DFT code, DD-RSH-CAM single point (2 atoms, 5×5×5 k-mesh): 4 s on 16 vCPUs (AMD EPYC).", "Our DFT code, DD-RSH-CAM's screened stand-in single point with band energies (2 atoms, 5×5×5 k-mesh, bands at 1 k-point): 11 s on 16 vCPUs (AMD EPYC).", "Our DFT code, r²SCAN single point, 2 runs (2 atoms): 2 s (9×9×9 k-mesh) and 4 s (6×6×6 k-mesh) on 4 vCPUs.", "Our DFT code, HSE06 single point with band energies (2 atoms, 5×5×5 k-mesh, bands at 1 k-point): 2 s on 16 vCPUs (Intel Xeon).", "Our DFT code, r²SCAN single point with band energies (2 atoms, 7×7×7 k-mesh, bands at 4 k-points): 6 s on 4 vCPUs (Intel Xeon).", "Our DFT code, r²SCAN DFPT Γ-point phonons, permittivity and Born charges with their ground state (2 atoms, 6×6×6 k-mesh, further k-points of its own for the field's response): 10 s on 4 vCPUs (Intel Xeon).", "pydefect, finite-size charge corrections, 5 runs: 2 to 3 s each on 4 vCPUs, summing to 13 s.", "Its runs, timed or not, include those on the perfect crystal, and the semilocal search for the defect's structures."]}}